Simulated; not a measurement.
{"formula": "MgSn(PO4)2", "space_group": "C2/m", "property": "infrared spectrum", "method": {"name": "r²SCAN, from the harmonic vibrations at Γ and the Born charges", "program": "dft", "known_error": "In our tests of r²SCAN on 200 measured infrared and Raman lines of 41 crystals, half of the frequencies were within 1.6% and nine in ten within 7%, soft ones worst, but no intensity was compared with a measurement."}, "notes": ["By symmetry, the optical modes are 9Ag + 6Bg, seen in Raman spectra alone; and 7Au + 11Bu, seen in infrared spectra alone.", "Only a few kinds of bond are examined in naming a mode's motion, so it may also stretch others.", "The lines are at their harmonic, transverse frequencies. Stability away from Γ wasn't calculated. Intensities are areas, averaged over directions and for a mole of the formula as it's written. A relative one has the largest as 100, and is null where symmetry forbids the line. Brackets give the direction of the field that is absorbed. Only the main shares of the kinetic energy are given.", "The values leave out spin–orbit coupling.", "The remaining notes are on the crystal's structure and ground state.", "The gap in r²SCAN is typically 20 to 30% too narrow, by our tests."], "structure": {"cell": {"a": 7.917, "b": 5.265, "c": 6.558, "beta": 91.28}, "sites": [["Mg", "2a", 0, 0, 0], ["Sn", "2c", 0, 0, 0.5], ["P", "4i", 0.3488, 0, 0.2544], ["O", "4i", 0.2432, 0, 0.0644], ["O", "4i", 0.2499, 0, 0.4537], ["O", "8j", 0.0347, 0.2584, 0.7385]], "relaxed_in": "r²SCAN", "starting_structure": "a calculated one, made by putting other elements into a structure from the Materials Project or the Crystallography Open Database and relaxing it with the learned potential PET-OMat"}, "values": {"infrared_active_lines": 18, "strongest_line_cm-1": 909, "its_intensity_km_per_mol": 2334, "total_intensity_km_per_mol": 8716, "highest_polar_longitudinal_frequency_cm-1": 1283, "lines": [{"frequency_cm-1": 153, "symmetry": "Au (∥ b)", "relative_intensity": 0, "raman_active": false, "kinetic_energy": "Mg 50%, Sn 35%"}, {"frequency_cm-1": 170, "symmetry": "Au (∥ b)", "relative_intensity": 9, "raman_active": false, "kinetic_energy": "O 77%, Mg 19%", "motion": "turns PO₄ groups"}, {"frequency_cm-1": 174, "symmetry": "Bu (⊥ b)", "relative_intensity": 4, "raman_active": false, "kinetic_energy": "O 53%, Sn 31%"}, {"frequency_cm-1": 178, "symmetry": "Ag", "relative_intensity": null, "raman_active": true, "kinetic_energy": "O 70%, P 30%", "motion": "shifts PO₄ groups"}, {"frequency_cm-1": 198, "symmetry": "Bg", "relative_intensity": null, "raman_active": true, "kinetic_energy": "O 98%", "motion": "turns PO₄ groups"}, {"frequency_cm-1": 212, "symmetry": "Bu (⊥ b)", "relative_intensity": 11, "raman_active": false, "kinetic_energy": "Mg 35%, Sn 33%, O 18%"}, {"frequency_cm-1": 219, "symmetry": "Au (∥ b)", "relative_intensity": 8, "raman_active": false, "kinetic_energy": "O 85%", "motion": "turns PO₄ groups"}, {"frequency_cm-1": 258, "symmetry": "Bg", "relative_intensity": null, "raman_active": true, "kinetic_energy": "O 72%, P 28%", "motion": "shifts PO₄ groups"}, {"frequency_cm-1": 261, "symmetry": "Ag", "relative_intensity": null, "raman_active": true, "kinetic_energy": "O 71%, P 29%", "motion": "shifts PO₄ groups"}, {"frequency_cm-1": 280, "symmetry": "Au (∥ b)", "relative_intensity": 20, "raman_active": false, "kinetic_energy": "O 72%, Sn 20%"}, {"frequency_cm-1": 302, "symmetry": "Bu (⊥ b)", "relative_intensity": 14, "raman_active": false, "kinetic_energy": "Mg 54%, Sn 24%, O 21%", "motion": "stretches Mg–O"}, {"frequency_cm-1": 336, "symmetry": "Bg", "relative_intensity": null, "raman_active": true, "kinetic_energy": "O 99%", "motion": "turns PO₄ groups"}, {"frequency_cm-1": 395, "symmetry": "Ag", "relative_intensity": null, "raman_active": true, "kinetic_energy": "O 87%", "motion": "turns PO₄ groups"}, {"frequency_cm-1": 397, "symmetry": "Bu (⊥ b)", "relative_intensity": 4, "raman_active": false, "kinetic_energy": "O 40%, Mg 27%, Sn 25%"}, {"frequency_cm-1": 420, "symmetry": "Bu (⊥ b)", "relative_intensity": 12, "raman_active": false, "kinetic_energy": "O 71%, Mg 20%", "motion": "stretches Mg–O"}, {"frequency_cm-1": 439, "symmetry": "Ag", "relative_intensity": null, "raman_active": true, "kinetic_energy": "O 97%", "motion": "bends PO₄ groups"}, {"frequency_cm-1": 479, "symmetry": "Au (∥ b)", "relative_intensity": 5, "raman_active": false, "kinetic_energy": "O 96%", "motion": "bends PO₄ groups"}, {"frequency_cm-1": 483, "symmetry": "Bg", "relative_intensity": null, "raman_active": true, "kinetic_energy": "O 100%", "motion": "bends PO₄ groups"}, {"frequency_cm-1": 499, "symmetry": "Bu (⊥ b)", "relative_intensity": 19, "raman_active": false, "kinetic_energy": "O 67%, Mg 29%", "motion": "bends PO₄ groups"}, {"frequency_cm-1": 549, "symmetry": "Au (∥ b)", "relative_intensity": 1, "raman_active": false, "kinetic_energy": "O 60%, P 33%", "motion": "bends PO₄ groups"}, {"frequency_cm-1": 553, "symmetry": "Ag", "relative_intensity": null, "raman_active": true, "kinetic_energy": "O 71%, P 29%", "motion": "bends PO₄ groups"}, {"frequency_cm-1": 553, "symmetry": "Bg", "relative_intensity": null, "raman_active": true, "kinetic_energy": "O 69%, P 31%", "motion": "bends PO₄ groups"}, {"frequency_cm-1": 554, "symmetry": "Bu (⊥ b)", "relative_intensity": 7, "raman_active": false, "kinetic_energy": "O 61%, P 33%", "motion": "bends PO₄ groups"}, {"frequency_cm-1": 655, "symmetry": "Bu (⊥ b)", "relative_intensity": 15, "raman_active": false, "kinetic_energy": "O 68%, P 25%", "motion": "bends PO₄ groups"}, {"frequency_cm-1": 670, "symmetry": "Ag", "relative_intensity": null, "raman_active": true, "kinetic_energy": "O 83%, P 17%", "motion": "bends PO₄ groups"}, {"frequency_cm-1": 887, "symmetry": "Bg", "relative_intensity": null, "raman_active": true, "kinetic_energy": "O 62%, P 38%", "motion": "stretches P–O antisymmetrically"}, {"frequency_cm-1": 909, "symmetry": "Au (∥ b)", "relative_intensity": 100, "raman_active": false, "kinetic_energy": "O 59%, P 41%", "motion": "stretches P–O antisymmetrically"}, {"frequency_cm-1": 936, "symmetry": "Ag", "relative_intensity": null, "raman_active": true, "kinetic_energy": "O 74%, P 26%", "motion": "stretches P–O"}, {"frequency_cm-1": 942, "symmetry": "Bu (⊥ b)", "relative_intensity": 29, "raman_active": false, "kinetic_energy": "O 84%, P 15%", "motion": "stretches P–O"}, {"frequency_cm-1": 1018, "symmetry": "Ag", "relative_intensity": null, "raman_active": true, "kinetic_energy": "O 85%", "motion": "stretches P–O"}, {"frequency_cm-1": 1031, "symmetry": "Bu (⊥ b)", "relative_intensity": 60, "raman_active": false, "kinetic_energy": "O 76%, P 23%", "motion": "stretches P–O"}, {"frequency_cm-1": 1204, "symmetry": "Bu (⊥ b)", "relative_intensity": 57, "raman_active": false, "kinetic_energy": "O 64%, P 36%", "motion": "stretches P–O antisymmetrically"}, {"frequency_cm-1": 1244, "symmetry": "Ag", "relative_intensity": null, "raman_active": true, "kinetic_energy": "O 60%, P 40%", "motion": "stretches P–O antisymmetrically"}]}, "ground_state": {"method": "r²SCAN", "program": "dft", "energy_above_hull_meV_per_atom": 11, "magnetic_order": "none"}, "notes_on_the_results": {"notes": ["The Born charges, as means over directions and each element's atoms, are 2.30 for Mg, 4.18 for Sn, 3.62 for P and −1.71 for O. A line's dipole needn't follow from the mean Born charges, since their principal values run from −2.98 to −1.06 for O."]}, "run_times": {"this_property": ["r²SCAN DFPT Γ-point phonons, permittivity and Born charges with their ground state (12 atoms, 75 k-points, further k-points of its own for the field's response): 32 s on 16 vCPUs (Intel Xeon)."]}}